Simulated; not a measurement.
{"formula": "C7H13BCl3NTi", "space_group": "P2_1", "property": "Bader charges", "method": {"name": "r²SCAN+rVV10, with Bader's analysis of the density", "program": "our DFT code", "known_error": "In our tests on over 100 crystals, our DFT code's and VASP's mean charges of an element differed by 0.01 e in the median, and by about 0.3 e at most, in perchlorates, where our DFT code's match a calculation with all the electrons."}, "notes": ["Sites are numbered by element in the order of the structure's list, and are given only where an element's atoms differ by 0.05 e or more.", "A Bader charge is not an oxidation state: in a salt it's usually smaller, and in an alloy it also counts how the atoms share the space.", "Our own script averages the atoms' charges, and gives any maximum of the density on a bond between two like atoms of a non-metal or metalloid to those atoms.", "The remaining notes are on the crystal's structure and ground state.", "In a crystal of molecules, the gap in r²SCAN+rVV10 was typically 35 to 45% narrower than by G₀W₀ in our tests."], "caution": "The crystal's structure or ground state is in some doubt; see the notes after the results.", "values": {"mean_charges_e": {"N": -1.57, "H": 0.04, "Ti": 1.92, "B": 2.05, "C": -0.17, "Cl": -0.59}, "charges_of_unlike_sites_e": {"H1": 0.06, "H2": 0.06, "H3": 0.12, "H4": 0.05, "H5": 0.01, "H6": 0.04, "H7": 0.04, "H8": 0.04, "H9": 0.02, "H10": 0.05, "H11": 0.03, "H12": 0.02, "H13": 0.02, "C1": 0.32, "C2": 0.19, "C3": -0.09, "C4": -0.74, "C5": -0.01, "C6": -0.86, "C7": -0.01}, "mean_basin_volumes_Å3": {"N": 11.2, "H": 7.0, "Ti": 9.0, "B": 2.8, "C": 10.5, "Cl": 32.8}}, "structure": {"cell": {"a": 6.549, "b": 12.333, "c": 7.514, "beta": 105.86}, "sites": [["N", "2a", 0.2106, 0.0025, 0.4648], ["H", "2a", -0.0047, -0.0009, 0.1996], ["H", "2a", 0.0762, 0.1304, 0.2877], ["H", "2a", 0.1334, 0.8357, 0.3829], ["H", "2a", 0.2542, 0.0467, 0.2098], ["H", "2a", 0.2847, 0.2304, 0.5421], ["H", "2a", 0.2711, 0.6945, 0.6633], ["H", "2a", 0.3335, 0.4455, 0], ["H", "2a", 0.3531, 0.7484, 0.8906], ["H", "2a", 0.4206, 0.2136, 0.7774], ["H", "2a", 0.4627, 0.2353, 0.2411], ["H", "2a", 0.4468, 0.6911, 0.3933], ["H", "2a", 0.4284, 0.9173, 0.0549], ["H", "2a", 0.5005, 0.0532, 0.0258], ["Ti", "2a", 0.015, 0.968, 0.6674], ["B", "2a", 0.3436, 0.0575, 0.6298], ["C", "2a", 0.1282, 0.0472, 0.2795], ["C", "2a", 0.2076, 0.8906, 0.4942], ["C", "2a", 0.3264, 0.8665, 0.6753], ["C", "2a", 0.4013, 0.1802, 0.6391], ["C", "2a", 0.3721, 0.7549, 0.7512], ["C", "2a", 0.3921, 0.9656, 0.7712], ["C", "2a", 0.4992, 0.4707, 0.0269], ["Cl", "2a", 0.0073, 0.6278, 0.1933], ["Cl", "2a", 0.0421, 0.343, 0.1362], ["Cl", "2a", 0.2796, 0.4663, 0.5698]], "relaxed_in": "r²SCAN+rVV10", "starting_structure": "a measured one from the Crystallography Open Database"}, "ground_state": {"method": "r²SCAN+rVV10", "program": "our DFT code", "energy_above_hull_meV_per_atom": 126, "magnetic_order": "none"}, "notes_on_the_results": {"notes": ["The basins leave out 2% of the cell, where the density is under 0.001 electrons per bohr³.", "The remaining notes are on the crystal's structure and ground state.", "The crystal's relaxation moved far from the starting structure.", "Its volume ends 6% smaller than in the measured structure from which it began. The calculation leaves out thermal and zero-point expansion."]}, "run_times": {"this_property": ["Our DFT code, r²SCAN+rVV10 single point with Bader charges (52 atoms, 90 k-points): 43 s on 16 vCPUs (AMD EPYC)."]}}